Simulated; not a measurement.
{"formula": "Tm(SeO3)F", "space_group": "P2_1/c", "property": "electric field gradients and quadrupole couplings", "method": {"name": "r²SCAN", "program": "our DFT code", "known_error": "In our tests on 74 crystals, 83 quadrupole couplings of various elements lay typically 10% from the measured ones, and within 25% four times in five, though small ones can be far off."}, "notes": ["The gradients are for atoms at rest. Vzz is the tensor's principal value of largest size. A coupling is the size of eQVzz/h, for the isotope's tabulated quadrupole moment Q (Stone, IAEA, INDC(NDS)-0833, 2021). A site's number counts its element's sites in the structure's order.", "Any hyperfine field from the 4f moments of Tm is left out.", "The remaining notes are on the crystal's structure and ground state.", "Tm is calculated as trivalent, with its 4f electrons held in the core, so their moment and levels are left out. Its PAW file is pslibrary's, regenerated with an added f projector that was set by agreement with VASP.", "Tm's empty 4f level may really lie below the conduction band, and narrow the gap.", "The gap in r²SCAN is usually too narrow, unless a real 4f level lies inside it."], "caution": "Some of these results are doubtful; see the notes after them.", "structure": {"cell": {"a": 6.498, "b": 6.839, "c": 7.062, "beta": 98.35}, "sites": [["Tm", "4e", 0.1368, 0.1415, 0.3249], ["Se", "4e", 0.3534, 0.6193, 0.2902], ["O", "4e", 0.1744, 0.0306, 0.6481], ["O", "4e", 0.1775, 0.6919, 0.7793], ["O", "4e", 0.4814, 0.185, 0.3612], ["F", "4e", 0.162, 0.1194, 0.0258]], "relaxed_in": "r²SCAN", "starting_structure": "a calculated one from the Materials Project"}, "values": {"sites": {"Tm": {"Vzz_1e21_V_per_m2": null}, "Se": {"Vzz_1e21_V_per_m2": -36.4, "asymmetry": 0.19}, "O1": {"Vzz_1e21_V_per_m2": 12.9, "asymmetry": 0.11, "Vzz_axis": "towards a neighbouring Se", "isotope": "17O", "quadrupole_coupling_size_MHz": 7.96, "highest_NQR_line_MHz": 2.38}, "O2": {"Vzz_1e21_V_per_m2": 13.6, "asymmetry": 0.3, "Vzz_axis": "towards a neighbouring Se", "isotope": "17O", "quadrupole_coupling_size_MHz": 8.44, "highest_NQR_line_MHz": 2.49}, "O3": {"Vzz_1e21_V_per_m2": 12.9, "asymmetry": 0.18, "Vzz_axis": "towards a neighbouring Se", "isotope": "17O", "quadrupole_coupling_size_MHz": 7.99, "highest_NQR_line_MHz": 2.38}, "F": {"Vzz_1e21_V_per_m2": 3.7, "asymmetry": 0.58}}}, "ground_state": {"method": "r²SCAN", "program": "our DFT code", "energy_above_hull_meV_per_atom": 0, "magnetic_order_without_4f_moments": "none"}, "notes_on_the_results": {"notes": ["In 10²¹ V/m², Vzz comes out as +9.51 (asymmetry 0.97) at Tm. That isn't given as a value, since the 4f electrons are frozen as a round shell, which leaves out their own gradient.", "By Löwdin's projections, O1's p orbital along the axis of Vzz holds 1.42 electrons, and the two across it 1.77 each on average; O2's p orbital along the axis of Vzz holds 1.40 electrons, and the two across it 1.78 each on average; O3's p orbital along the axis of Vzz holds 1.41 electrons, and the two across it 1.78 each on average. These counts move charge from anions to cations, so they compare only between sites with like neighbours, and to about 0.03 electron. In our tests such counts followed large changes of a gradient, but not always those of about 10%.", "Where the asymmetry is near 1, Vzz's sign and axis say little."]}, "run_times": {"this_property": ["Our DFT code, r²SCAN single point with electric field gradients (24 atoms, 126 k-points): 12 s on 16 vCPUs (AMD EPYC).", "Our DFT code, r²SCAN single point (24 atoms, 126 k-points): 16 s on 16 vCPUs (AMD EPYC).", "Together these used 7.5 vCPU-minutes."]}}